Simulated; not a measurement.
{"fragment": "C2", "formula": "C2", "face": "Ir(111)", "about": "Part of a network of reactions for the thermal atomic layer deposition of Ir on itself. The slab was cut from the crystal at rev-vdW-DF2's lattice (a = 3.859 Å), and is 11.1 Å thick, with its lowest 67% of atoms held. In rev-vdW-DF2's tests of this slab with Cl, CO and an adatom, a finer k-mesh than the energies' moved an energy of adsorption by up to 0.02 eV (1.0%), a wider cell (where the site was the same) by 0.05 eV (2.3%), and more held layers by 0.06 eV (2.9%), where the percentages are of those energies' mean size.", "method": "Plane-wave PAW DFT. rev-vdW-DF2 made the structures and vibrations, from starts that learned potentials proposed, and r²SCAN+rVV10, optB88-vdW and RPBE are single points on those structures. optB88-vdW is close kin to rev-vdW-DF2, so their agreement shows little, and RPBE has no dispersion, so it binds large fragments too weakly. A star marks what is adsorbed. Each fragment is alone in its cell on a clean face, where a film that grows is crowded and rough. Energies are electronic, with no zero-point energy unless they say so. The slab is Ir96, with its lowest 64 atoms held, in a cell of 1.03 nm² by 27.5 Å, with a dipole correction. Its k-mesh is 2×2 shifted for structures and 3×3 shifted for energies, which are extrapolated from a Gaussian smearing of 0.2 eV. Each energy had a search for lower electronic states. rev-vdW-DF2's also tested for a magnet, and the other methods have spin only where it found one. Free molecules and solids were relaxed in rev-vdW-DF2 too, in cells and meshes of their own, and each method has one cutoff for them and the slab. Atoms count as bonded within 1.22 times the sum of their covalent radii plus 0.1 Å, and hollows of different stacking aren't told apart. Wavenumbers are with the slab held still, so by the reduced mass the stretch of a bond to one of its atoms is too low, by up to about half where that atom is much the lighter.", "search": "The learned potential PET-MAD relaxed 40 starts, which were made by docking it at random sites. It then tried 16 changes to the lowest. Another learned potential relaxed 48 more starts. DFT relaxed 2 of the proposed structures.", "known_errors": ["Against 9 binding energies of H, O and small molecules on Ru, Rh and Ir, derived from measurements, the mean absolute error was 0.33 eV (29% of the mean size) in rev-vdW-DF2, 0.49 (43%) in r²SCAN+rVV10, 0.33 (29%) in optB88-vdW and 0.29 (25%) in RPBE. In rev-vdW-DF2, all of them were too strong. RPBE's error is mostly that of NH₃ and two alkanes, which it binds too weakly or not at all. In rev-vdW-DF2, 7 differences between them of over 0.2 eV (0.61 on average) were 25% off, and 100% had the right sign. So rev-vdW-DF2 missed our pass mark (0.2 eV and 25%, with differences under 50% off and 85% right in sign). Trends between faces are barely tested. No measured case had a halogen, a precursor or a large ligand, or was on Mo or a compound.", "No measured case had B, Si, P, a bare cluster or a C–C scission, and the error in an energy of formation grows with each atom.", "A random 75 early fragments were searched again, about three times as hard and from another seed. In rev-vdW-DF2 that found a state over 0.1 eV lower (3% of a mean formation energy) in 6 of them, by at most 0.8 eV. The larger ones among them had had about 50 to 65 starts on PET-MAD, where later ones have 112."], "formation_energy_eV": {"reaction": "2 CH4(g) → C2* + 4 H2(g)", "rev-vdW-DF2": 3.7, "r²SCAN+rVV10": 3.87, "optB88-vdW": 3.84, "RPBE": 4.35, "range": "0.65 eV, 16% of their mean size (0.17 eV without RPBE)", "signs": "agree"}, "formation_energy_per_atom_eV": {"rev-vdW-DF2": 1.85, "r²SCAN+rVV10": 1.94, "optB88-vdW": 1.92, "RPBE": 2.17}, "in_rev-vdW-DF2": {"bonded": "C to 3 Ir (×2)", "bonds_to_the_slab_Å": {"C1–Ir(s)": [2.03, 2.1, 2.11], "C2–Ir(s)": [2.02, 2.13, 2.15]}, "own_bonds_Å": {"C1–C2": 1.4}, "bader_charge_e": -0.72, "bader_charges_e": {"C1": -0.37, "C2": -0.36}, "work_function_eV": {"clean": 5.75, "with_it": 5.74}, "d_band_centre_of_the_bonded_atoms_when_clean_eV": -2.13, "largest_move_of_a_slab_atom_Å": 0.18, "wavenumbers_cm-1": "305 356 392 451 478 1187", "poses_and_their_eV_above_it_on_the_structures_mesh": [["C to 3 Ir (×2)", 0.0], ["C to 1 Ir; C to 3 Ir", 0.76]], "structure_Å": "C1 0.00 0.00 1.32; C2 -0.03 -1.39 1.35; Ir(s) -1.53 -0.66 0.03; Ir(s) 1.51 -0.69 0.02; Ir(s) -0.01 1.67 0.16; Ir(s) -0.01 -3.03 0.18"}, "run_times": ["a search for a fragment's poses with the learned potential PET-MAD (98 atoms): 141 s on 16 vCPUs (AMD EPYC).", "relaxations with a learned potential, and not DFT (98 atoms): 4 s on one shared H100.", "rev-vdW-DF2 relaxation of a slab, 3 runs (96 to 98 atoms): 58 to 133 s each on 16 vCPUs (AMD EPYC).", "rev-vdW-DF2 single point on a slab, with a search for lower electronic states, 3 runs (96 to 98 atoms): 30 to 459 s each on 16 vCPUs (AMD EPYC).", "r²SCAN+rVV10 single point on a slab, with a search for lower electronic states, 2 runs (96 to 98 atoms): 199 to 206 s each on 16 vCPUs (AMD EPYC).", "optB88-vdW single point on a slab, with a search for lower electronic states, 2 runs (96 to 98 atoms): 52 to 59 s each on 16 vCPUs (AMD EPYC).", "RPBE single point on a slab, with a search for lower electronic states, 2 runs (96 to 98 atoms): 39 to 42 s each on 16 vCPUs (AMD EPYC).", "rev-vdW-DF2 force constants of an adsorbate by finite differences in the DFT code (98 atoms): 258 s on 16 vCPUs (AMD EPYC)."]}